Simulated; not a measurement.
{"formula": "Na3Y3IrO8", "space_group": "R-3m", "property": "relaxed structure and formation energy", "method": {"name": "r²SCAN", "program": "Our DFT code, and our DFT code for spin–orbit coupling, in r²SCAN's locally collinear form", "known_error": "On oxides and halides in our tests, it missed measured formation enthalpies by 0.07 eV per atom and volumes by 1% on average. Its competing phases and elements may have used any of our builds. Put on one zero, their energies agreed within 0.13 meV per atom in nine of ten, but about one magnetic run in fifty ended in another state."}, "notes": ["A learned potential took the relaxation's first steps, and DFT finished it. No distortion of lower symmetry was looked for, except any that an order of spins or orbitals brings, so the crystal may be unstable against one.", "The values with spin–orbit coupling rest on a further run, with no atom moved and the spins started along c. All the others leave it out. In our tests on six compounds, our DFT code and VASP differed by 0.01 eV per atom on average in the coupling's effect on the formation energy.", "The hull is built from a list of measured and predicted phases of these elements, in the same method. Most of those were relaxed by a learned potential and then loosely by DFT, which in a few left the potential's cell as it was.", "In our tests the cohesive energies of 22 transition metals missed by 0.4 eV per atom on average, and a compound carries its elements' errors in proportion.", "A label such as O1 counts that element's sites, in the structure's order.", "The formation energy is relative to bcc Na, hcp Y (ferromagnetic in r²SCAN, unlike the real metal; the moments lower that metal by about 40 meV per Y atom), fcc Ir and O₂ molecules.", "Our list of phases has no other structure of this formula, so none was compared.", "Its gap is called direct or indirect in the zone of the magnetic cell, which is twice as large as the crystal's primitive cell and folds its bands.", "The magnetic orders were compared without spin–orbit coupling, which is strong on Ir, and can change which is lowest.", "r²SCAN can choose the wrong magnetic order, or give one to a crystal that really has none."], "caution": "Some of these results are doubtful; see the notes after them.", "values": {"formation_energy_eV_per_atom": -2.573, "energy_above_hull_meV_per_atom": 89, "cohesive_energy_eV_per_atom": 5.6, "band_gap_eV": 0.35, "gap_is_direct": false, "least_direct_gap_eV": 0.38, "density_g_per_cm3": 5.21, "volume_Å3_per_atom": 13.94, "magnetic_order": "antiferromagnetic", "kind_of_order_is_decided_in_this_method": true, "net_moment_μB_per_formula_unit": 0.0, "formation_energy_with_spin_orbit_eV_per_atom": -2.589, "band_gap_with_spin_orbit_eV": 0.49, "dimensions_of_bonding": 3, "is_polar": false, "nearest_neighbours_Å": {"Ir–O": 2.07, "Y–O": 2.24, "Na–O": 2.46}, "neighbours": {"Na": "6 O (4 at 2.46 and 2 at 2.48 Å) [NaO₆ octahedron, angles 76 to 104°]", "Y": "6 O (2 at 2.24 and 4 at 2.29 Å) [YO₆ octahedron, angles 76 to 104°]", "Ir": "6 O at 2.07 Å [IrO₆ octahedron, angles 86 to 94°]", "O1": "3 Y at 2.24 Å and 3 Na at 2.48 Å", "O2": "1 Ir at 2.07 Å, 2 Y at 2.29 Å and 2 Na at 2.46 Å"}, "shortest_distances_of_other_pairs_Å": {"Na–Na": 3.33, "Y–Y": 3.33, "Y–Ir": 3.33, "Na–Y": 3.34, "Na–Ir": 3.34}, "lowest_mixture_of_other_formulas": [{"formula": "Na3IrO4", "space_group": "C2/m", "share_of_atoms": 0.427, "formation_energy_eV_per_atom": -1.464, "structure_is_from": "our own calculations"}, {"formula": "Y2O3", "space_group": "Ia-3", "share_of_atoms": 0.4, "formation_energy_eV_per_atom": -3.871, "structure_is_from": "the Materials Project"}, {"formula": "NaYO2", "space_group": "C2/c", "share_of_atoms": 0.16, "formation_energy_eV_per_atom": -3.053, "structure_is_from": "the Materials Project"}, {"formula": "Ir", "share_of_atoms": 0.013}], "energy_above_that_mixture_meV_per_atom": 89}, "structure": {"cell": {"a": 6.651, "c": 16.371}, "sites": [["Na", "9d", 0.5, 0, 0.5], ["Y", "9e", 0.5, 0, 0], ["Ir", "3a", 0, 0, 0], ["O", "6c", 0, 0, 0.263], ["O", "18h", 0.1522, 0.8478, 0.0675]], "relaxed_in": "r²SCAN", "before_relaxation": {"source": "a calculated one from the Alexandria database", "space_group": "R-3m", "cell": {"a": 6.705, "c": 16.68}, "sites": [["Na", "9d", 0.5, 0, 0.5], ["Y", "9e", 0.5, 0, 0], ["Ir", "3a", 0, 0, 0], ["O", "6c", 0, 0, 0.2633], ["O", "18h", 0.1526, 0.8474, 0.0671]]}}, "notes_on_the_results": {"notes": ["Through its 6 O, Na shares edges with 4 Na, 4 Y and 2 Ir, and corners with 6 Y. Through its 6 O, Y shares edges with 4 Na, 4 Y and 2 Ir, and corners with 6 Na. Through its 6 O, Ir shares edges with 6 Na and 6 Y.", "A distortion to a lower symmetry strains the crystal by up to 0.5% and shifts atoms by up to 0.04 Å, which is averaged out in the structure that is given. Before that averaging, Ir has 6 O (4 at 2.05 and 2 at 2.13 Å).", "Without a U, the gap in r²SCAN of a compound with moments on an open d shell can be several times too narrow.", "Spin–orbit coupling takes its largest spin moment from 0.51 to 0.08 μB.", "The two runs' gaps are 0.51 eV with the coupling and 0.37 eV without it, and the gap that is given adds that change to the ground state's own. With the coupling, single spins ended up to 67° from their starting order and axis, so its changes include that.", "With spin–orbit coupling, Ir's spin density can point many ways within each atom, and r²SCAN has no unique form for that. The run with it takes the locally collinear form, which follows the spin's direction at each point. The gap and Ir's spin can depend strongly on that choice, and on the code. The projected form, which is our DFT code's default and takes only the spin along one axis, tends to give narrower gaps, and the multicollinear form wider ones. None is known to be the most accurate. We haven't tested this form's energies or densities of states against another code."]}, "run_times": {"relaxation_and_ground_state": ["The learned potential PET-MAD, first guess at the structure, which DFT may not use (15 atoms): 9 s on 4 vCPUs (Intel Xeon).", "Our DFT code, r²SCAN single point, 5 runs (15 atoms): from 9 s (5×5×5 k-mesh, light settings) to 20 s (5×5×5 k-mesh, spin-polarised, light settings) on 4 vCPUs (Intel Xeon), summing to 77 s.", "Our DFT code, r²SCAN single point, 14 runs (spin-polarised): from 8 s (15 atoms, 108 k-points, light settings) to 38 s (30 atoms, 96 k-points) on 16 vCPUs, summing to 4.6 min.", "Our DFT code, r²SCAN relaxation, 4 runs (spin-polarised): from 21 s (15 atoms, 200 k-points, 2 steps) to 2.6 min (30 atoms, 64 k-points, 10 steps) on 16 vCPUs (Intel Xeon), summing to 5.0 min.", "Our DFT code, r²SCAN single point with band energies, 2 runs (30 atoms, 108 k-points, spin-polarised): 59 s (bands at 21 k-points) and 73 s (bands at 133 k-points) on 16 vCPUs (Intel Xeon).", "Our DFT code, r²SCAN single point with band energies (30 atoms, 32 k-points, bands at 13 k-points, spin-polarised): 74 s on 16 vCPUs (Intel Xeon).", "Our DFT code, r²SCAN+SOC single point with band energies (30 atoms, 32 k-points, bands at 13 k-points, with a search for the band edges over many further k-points): 8.3 min on 16 vCPUs (Intel Xeon).", "Together these used 5.8 vCPU-hours."]}}